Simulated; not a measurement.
{"formula": "ThSbNSe2", "space_group": "P4/nmm", "property": "relaxed structure and formation energy", "method": {"name": "r²SCAN+rVV10", "program": "our DFT code", "known_error": "On layered crystals in our tests, it missed measured formation enthalpies by 0.08 eV per atom and volumes by 1.9% on average. Its competing phases and elements may have used any of our builds. Put on one zero, their energies agreed within 0.13 meV per atom in nine of ten, but about one magnetic run in fifty ended in another state."}, "notes": ["A learned potential took the relaxation's first steps, and DFT finished it. No distortion of lower symmetry was looked for, except any that an order of spins or orbitals brings, so the crystal may be unstable against one.", "The values with spin–orbit coupling rest on a further run, with no atom moved. All the others leave it out. In our tests on ThN and ThTe, the coupling raised the formation energy by 0.01 eV per atom in our DFT code, but by 0.06 and 0.03 in VASP.", "The hull is built from a list of measured and predicted phases of these elements, in the same method. Most of those were relaxed by a learned potential and then loosely by DFT, which in a few left the potential's cell as it was.", "In our tests the cohesive energies of Th to Cm missed by up to 1 eV per atom.", "A label such as Se1 counts that element's sites, in the structure's order.", "The formation energy is relative to fcc Th, rhombohedral Sb, N₂ molecules and trigonal Se.", "Our list of phases has no other structure of this formula, so none was compared.", "Thorium has no stable isotope, so this crystal is radioactive.", "Its two gaps alone don't show whether spin–orbit coupling has inverted the bands."], "caution": "Some of these results are doubtful; see the notes after them.", "structure": {"origin_choice": 2, "cell": {"a": 4.059, "c": 14.472}, "sites": [["Th", "2c", 0.25, 0.25, 0.0808], ["Sb", "2c", 0.25, 0.25, 0.6319], ["N", "2a", 0.75, 0.25, 0], ["Se", "2c", 0.25, 0.25, 0.3907], ["Se", "2c", 0.25, 0.25, 0.8077]], "relaxed_in": "r²SCAN+rVV10", "before_relaxation": {"source": "a calculated one from the Alexandria database", "space_group": "P4/nmm", "origin_choice": 2, "cell": {"a": 4.084, "c": 14.721}, "sites": [["Th", "2c", 0.25, 0.25, 0.0794], ["Sb", "2c", 0.25, 0.25, 0.6336], ["N", "2a", 0.75, 0.25, 0], ["Se", "2c", 0.25, 0.25, 0.3928], ["Se", "2c", 0.25, 0.25, 0.8093]]}}, "values": {"formation_energy_eV_per_atom": -1.266, "energy_above_hull_meV_per_atom": 0, "cohesive_energy_eV_per_atom": 5.13, "band_gap_eV": 0.0, "states_at_fermi_level_per_eV_per_atom": 0.005, "unenhanced_sommerfeld_coefficient_mJ_per_K2_per_mol_of_atoms": 0.011, "density_g_per_cm3": 7.32, "volume_Å3_per_atom": 23.84, "magnetic_order": "none", "formation_energy_with_spin_orbit_eV_per_atom": -1.261, "band_gap_with_spin_orbit_eV": 0.06, "dimensions_of_bonding": 2, "is_polar": false, "nearest_neighbours_Å": {"Th–N": 2.34, "Sb–Se": 2.54}, "neighbours": {"Th": "4 N at 2.34 Å and 4 Se at 3.29 Å [1 more Se at 3.95 Å]", "Sb": "5 Se (1 at 2.54 and 4 at 2.89 Å) [SbSe₅ square pyramid]", "N": "4 Th at 2.34 Å", "Se1": "4 Sb at 2.89 Å", "Se2": "1 Sb at 2.54 Å and 4 Th at 3.29 Å"}, "shortest_distances_of_other_pairs_Å": {"Th–Th": 3.7}, "lowest_mixture_of_other_formulas": [{"formula": "Sb2Se3", "space_group": "Pnma", "share_of_atoms": 0.5, "formation_energy_eV_per_atom": -0.289, "structure_is_from": "the Materials Project"}, {"formula": "Th2N2Se", "space_group": "P-3m1", "share_of_atoms": 0.5, "formation_energy_eV_per_atom": -2.238, "structure_is_from": "the Materials Project"}], "energy_above_that_mixture_meV_per_atom": -2}, "notes_on_the_results": {"notes": ["The states at the Fermi level are averaged over about 0.1 eV. The mesh of k-points doesn't resolve so few, so they and the Sommerfeld coefficient are only rough.", "Through its 4 N and 4 Se, Th shares faces with 4 Th, edges with 4 Th, and corners with 4 Th and 4 Sb. Through its 5 Se, Sb shares edges with 4 Sb, and corners with 4 Th and 4 Sb (Sb–Se–Sb 167°).", "The strongest bonds, judged by their lengths, form layers, and the shortest contact between those is Sb–Se at 3.49 Å.", "No moments survive from a start with parallel spins.", "Any gap is under 0.05 eV, as the valence and conduction bands touch or nearly do.", "Its bands, in r²SCAN+rVV10, touch or overlap only slightly, and that functional can close a real gap."]}, "run_times": {"relaxation_and_ground_state": ["The learned potential PET-MAD, first guess at the structure, which DFT may not use (10 atoms): 11 s on 4 vCPUs (Intel Xeon).", "Our DFT code, r²SCAN+rVV10 single point, 4 runs (10 atoms): from 12 s (50 k-points, light settings) to 15 s (50 k-points, spin-polarised, light settings) on 4 vCPUs (Intel Xeon), summing to 57 s.", "Our DFT code, r²SCAN+rVV10 relaxation (10 atoms, 72 k-points, 7 steps): 38 s on 4 vCPUs (Intel Xeon).", "Our DFT code, r²SCAN+rVV10 relaxation (10 atoms, 243 k-points, 4 steps): 6 s on 16 vCPUs (AMD EPYC).", "Our DFT code, r²SCAN+rVV10 single point with band energies, 2 runs (10 atoms, 128 k-points): 12 s (bands at 81 k-points) and 14 s (bands at 316 k-points) on 16 vCPUs.", "Our DFT code, r²SCAN+rVV10 single point with band energies, 3 runs (10 atoms, 128 k-points): from 20 s (bands at 25 k-points) to 22 s (bands at 46 k-points) on 4 vCPUs, summing to 62 s.", "Our DFT code, r²SCAN+rVV10 single point with density of states (10 atoms, 98 k-points, 784-point k-mesh for the density of states): 7 s on 16 vCPUs (AMD EPYC).", "Our DFT code, r²SCAN+rVV10+SOC single point with density of states (10 atoms, 98 k-points, 784-point k-mesh for the density of states): 23 s on 16 vCPUs (AMD EPYC).", "Our DFT code, r²SCAN+rVV10+SOC single point with band energies, 2 runs (10 atoms, 98 k-points): 12 s (bands at 11 k-points) and 13 s (with a search for the band edges over many further k-points) on 16 vCPUs (AMD EPYC).", "Together these used 34 vCPU-minutes."]}}